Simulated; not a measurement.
{"formula": "NbNi2Pt2", "space_group": "C2/c", "property": "Bader charges", "method": {"name": "r²SCAN, with Bader's analysis of the density", "program": "our DFT code", "known_error": "In our tests on over 100 crystals, our DFT code's and VASP's mean charges of an element differed by 0.01 e in the median, and by about 0.3 e at most, in perchlorates, where our DFT code's match a calculation with all the electrons."}, "notes": ["A Bader charge is not an oxidation state: in a salt it's usually smaller, and in an alloy it also counts how the atoms share the space.", "Our own script averages the atoms' charges, and gives any maximum of the density on a bond between two like atoms of a non-metal or metalloid to those atoms.", "Electrons between the atoms, as in an electride, count as an atom's unless the density has a maximum there.", "The values leave out spin–orbit coupling."], "structure": {"cell": {"a": 9.246, "b": 4.58, "c": 6.93, "beta": 110.09}, "sites": [["Nb", "4e", 0, 0.1885, 0.25], ["Ni", "8f", 0.0999, 0.3358, 0.9479], ["Pt", "8f", 0.1889, 0.1771, 0.6485]], "relaxed_in": "r²SCAN", "starting_structure": "a calculated one from the Alexandria database"}, "values": {"mean_charges_e": {"Nb": 1.52, "Ni": 0.0, "Pt": -0.76}, "mean_basin_volumes_Å3": {"Nb": 11.9, "Ni": 11.1, "Pt": 17.4}}, "ground_state": {"method": "r²SCAN", "program": "our DFT code", "energy_above_hull_meV_per_atom": 108, "magnetic_order": "none"}, "run_times": {"this_property": ["Our DFT code, r²SCAN single point with Bader charges (10 atoms, 756 k-points): 14 s on 16 vCPUs (AMD EPYC)."]}}